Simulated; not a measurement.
{"material": "amorphous La₂Si₂O₇", "defect": "C in place of O", "method": "These results are calculated by density functional theory, in the hybrid HSE06 unless a key names another functional. The film is modelled by 6 periodic cells, with no surface, which were chosen from 8 for a low energy, a wide gap and few dangling bonds. First the learned potential PET-MAD-S 1.6 quenched them from the melt at about 70 K/ps, with springs to keep hot anions from pairing. r²SCAN then aged each by keeping whichever of over 100 local disturbances lowered it, and r²SCAN+rVV10 relaxed it to zero stress. Plain r²SCAN then relaxed its atoms once more. Each site is a random O atom of a cell. The film only relaxes about the defect, and isn't melted or annealed with it, so an impurity that was there during growth may be bonded otherwise. Our plane-wave PAW DFT code relaxed each charge at fixed volume and spin, first in r²SCAN (500 eV) from distorted starts and from the neighbouring charges' structures, and then in HSE06 (450 eV) from the best of those, at Γ. Spin–orbit coupling and zero-point motion are left out. Charged cells have Kumagai and Oba's correction, and vertical levels that of Gake et al., both in our own code, with the film's dielectric constants from perturbation theory in r²SCAN, at Γ in one to three of its cells.", "known_error": "In our tests, mostly on vacancies, H and main-group guests in oxides and nitrides, a site's thermodynamic level in HSE06 moved by 0.05 eV in VASP at the same structures (root mean square), by 0.2 in a cell four times as large, and by 0.2 with 60% more starts, which moved a mean of six sites by 0.1. Most hardly moved, and a few by 1 eV or more. Those starts moved HSE06's vertical levels by 0.4 eV, and formation energies in both HSE06 and r²SCAN by 0.2, apart from two sites in Si₃N₄. Where we compared them, HSE06's gaps of such cells lay from about 1.5 eV under measured ones (SiO₂ and AlN) to about 1 over (Nb₂O₅), so whether a level near an edge is in a real film's gap isn't settled.", "check_against_measurements": "In HSE06, eleven vertical levels in amorphous oxides were 0.9 eV from measured absorption, photoemission and detrapping energies (root mean square), which misses our bar of 0.6, though an absorption also has the attraction that these leave out. The error in a change was 1.2 eV, against 2.1 for predicting none. HSE06's thermodynamic levels in two silicate glasses failed against redox potentials in melts: under 80% of pairs were in order, and changes were worse than predicting none. A melt compensates each charge and these cells don't, and the errors follow the defect's charge, by about 1 eV for each unit.", "definitions": "A level is the Fermi level at which two relaxed charges are equal in energy, whatever barrier lies between them. A vertical level keeps the atoms of its first charge, and has no attraction between electron and hole. Each method's edges are its own highest filled and lowest empty levels of the same cell with nothing added. They can be tail states, and they and the film's own traps can lie on the miscoordinated atoms that a fast quench leaves. U is the level at which a charge gains an electron less that at which it loses one. It is given only at sites where every carrier is on or beside the defect, so its mean needn't be the difference of the mean levels. A carrier counts as spread if under about half of it lies in a sphere of 15 atoms' volume. So small a cell can't hold a shallow, hydrogen-like state. A state with no unpaired electron is spin-restricted. Each method has its own state of each charge, which is the lowest that it found, except that one with a spread carrier has to be 0.7 eV lower to count, and one with a carrier trapped elsewhere 0.5 eV. Charges that weren't tried can be lower, as the film itself can trap further carriers. A bond is any contact within 0.45 Å of the covalent radii's sum that no third atom bridges at over 80°. Formation energies have the Fermi level at the method's own valence edge, and exchange atoms with graphite and O₂ molecules. They leave out what the glass itself gained, where undoing the defect shows a gain. An atom's spin or share is that in its Voronoi cell.", "charges_tried": ["+2", "+1", "0", "−1", "−2"], "site": "1 of 6", "place_angstrom": [8.76, 4.33, 6.16], "bonds_of_the_O_that_was_there_in_r2scan": "Si at 1.63, Si at 1.71, La at 2.61, La at 3.06 Å", "the_host_cells_atoms_by_number_of_bonds_in_r2scan": {"La": {"6": 1, "7": 9, "8": 8, "9": 2}, "O": {"2": 4, "3": 41, "4": 25}, "Si": {"4": 20}}, "structure_before_relaxing_made_from_the_r2scan_host": {"lattice_angstrom": [[11.653, -0.298, -0.091], [-0.302, 11.568, 0.179], [-0.093, 0.178, 11.72]], "positions_angstrom": {"La1": [3.05, 7.36, 1.51], "La2": [6.47, 0.7, 4.07], "La3": [3.47, 11.09, 6.94], "La4": [6.36, 5.7, 11.92], "La5": [8.95, 8.42, 9.09], "La6": [4.01, 3.7, 6.88], "La7": [3.03, 3.12, 10.58], "La8": [7.84, 4.84, 3.77], "La9": [9.63, 1.43, 6.59], "La10": [5.71, 7.01, 6.27], "La11": [9.17, 8.69, 0.76], "La12": [8.57, 8.97, 4.64], "La13": [1.83, 1.69, 4.44], "La14": [5.5, 8.92, 10.52], "La15": [0.8, 5.25, 5.15], "La16": [1.0, 9.19, 10.08], "La17": [8.25, 2.03, 0.75], "La18": [0.55, 9.43, 4.1], "La19": [9.4, 4.16, 9.6], "La20": [11.39, 0.55, 10.9], "O21": [3.84, 5.47, 2.42], "O22": [4.44, 1.96, 8.68], "O23": [2.73, 4.1, 4.5], "O24": [10.22, 10.45, 3.8], "O25": [8.05, 2.73, 8.0], "O26": [0.82, 5.03, 11.79], "O27": [10.61, 6.12, 10.33], "O28": [3.31, 9.56, 11.32], "O29": [4.71, 10.83, 9.09], "O30": [1.0, 10.98, 5.93], "O31": [3.72, 4.87, 9.14], "O32": [5.69, 11.17, 6.44], "O33": [7.97, -0.02, 8.05], "O34": [0.23, 3.85, 2.39], "O35": [10.78, 2.97, 7.98], "O36": [6.52, 0.99, 10.16], "O37": [7.56, 9.22, 2.39], "O38": [1.23, 7.6, 6.42], "O39": [7.45, 6.61, 2.19], "O40": [8.63, 6.14, 8.18], "O41": [8.06, 11.12, 5.7], "O42": [10.46, 9.49, 10.63], "O43": [6.14, 7.95, 4.11], "O44": [10.28, 7.98, 2.83], "O45": [1.17, 2.32, 9.37], "O46": [5.41, 7.98, 1.34], "O47": [3.39, 6.13, 6.46], "O48": [8.51, 0.49, 2.81], "O49": [10.4, 10.99, 7.6], "O50": [1.55, 3.96, 7.16], "O51": [1.65, 11.4, 3.25], "O52": [1.45, 2.31, 0.5], "O53": [10.66, 6.03, 1.2], "O54": [1.34, 11.13, 11.65], "O55": [3.66, 11.09, 1.59], "O56": [4.09, 11.18, 4.22], "O57": [7.81, 4.11, 11.17], "O58": [0.66, 1.55, 6.87], "O59": [7.17, 2.53, 5.49], "O60": [6.12, 1.41, 1.72], "O61": [10.69, 6.03, 6.61], "O62": [3.95, 0.71, 10.83], "O63": [10.16, -0.5, 1.01], "O64": [0.85, 6.93, 3.27], "O65": [4.82, 3.41, 0.33], "O66": [7.3, 9.07, 7.2], "O67": [8.18, 6.73, 5.61], "O68": [11.04, 1.25, 2.76], "O69": [9.22, 3.16, 2.77], "O70": [10.53, 2.89, 11.73], "O71": [5.28, 4.91, 4.62], "O72": [1.35, 10.97, 8.48], "O73": [6.67, 3.88, 2.0], "O74": [4.08, 6.75, 11.0], "O75": [11.21, 8.07, 8.29], "O76": [10.62, 8.46, 5.73], "O77": [5.19, 7.18, 8.74], "O78": [3.65, 8.7, 6.68], "O79": [7.6, 7.63, 10.94], "O80": [2.58, 7.3, 8.74], "O81": [3.49, 1.66, 5.88], "O82": [9.09, 1.1, 10.24], "O83": [4.41, 2.93, 3.01], "O84": [7.55, 10.25, 10.46], "O85": [6.26, 4.59, 7.09], "O86": [11.2, 2.86, 4.73], "O87": [2.76, 9.1, 3.09], "O88": [10.27, 5.47, 3.82], "O89": [0.98, 7.61, 11.83], "Si90": [9.04, 5.86, 6.67], "Si91": [5.41, 2.85, 1.72], "Si92": [0.38, 3.47, 0.78], "Si93": [0.31, 11.45, 7.35], "Si94": [5.01, 0.74, 9.56], "Si95": [6.53, 7.95, 2.53], "Si96": [10.01, -0.03, 2.56], "Si97": [7.11, 10.66, 6.96], "Si98": [7.39, 3.51, 6.77], "Si99": [7.89, 0.19, 9.69], "Si100": [11.33, 7.54, 6.81], "Si101": [3.9, 6.44, 9.42], "Si102": [0.68, 2.85, 7.93], "Si103": [2.75, 7.46, 7.09], "Si104": [-0.1, 6.41, 11.7], "Si105": [10.93, 6.48, 2.76], "Si106": [3.11, 10.69, 3.06], "Si107": [4.08, 4.46, 3.64], "Si108": [2.93, 11.05, 11.85], "Si109": [10.71, 2.8, 3.18], "C110": [8.76, 4.33, 6.16]}}, "gap_in_hse06_ev": 6.17, "gap_in_r2scan_ev": 4.92, "levels": [{"charges": "+2/+1", "above_valence_edge_in_hse06_ev": 2.48, "below_conduction_edge_in_hse06_ev": 3.68, "above_valence_edge_in_r2scan_ev": 1.73}, {"charges": "+1/0", "above_valence_edge_in_hse06_ev": 2.96, "below_conduction_edge_in_hse06_ev": 3.21, "above_valence_edge_in_r2scan_ev": 2.12}, {"charges": "0/−1", "above_valence_edge_in_hse06_ev": 3.24, "below_conduction_edge_in_hse06_ev": 2.93, "above_valence_edge_in_r2scan_ev": 2.32}, {"charges": "−1/−2", "above_valence_edge_in_hse06_ev": 3.59, "below_conduction_edge_in_hse06_ev": 2.57, "above_valence_edge_in_r2scan_ev": 2.92}], "vertical_levels": [{"from_charge": "+2", "to_charge": "+1", "above_valence_edge_in_hse06_ev": 4.11, "below_conduction_edge_in_hse06_ev": 2.05}, {"from_charge": "+1", "to_charge": "+2", "above_valence_edge_in_hse06_ev": 0.84, "below_conduction_edge_in_hse06_ev": 5.32}, {"from_charge": "+1", "to_charge": "0", "above_valence_edge_in_hse06_ev": 4.6, "below_conduction_edge_in_hse06_ev": 1.57}, {"from_charge": "0", "to_charge": "+1", "above_valence_edge_in_hse06_ev": 0.62, "below_conduction_edge_in_hse06_ev": 5.54}, {"from_charge": "−1", "to_charge": "0", "above_valence_edge_in_hse06_ev": 1.2, "below_conduction_edge_in_hse06_ev": 4.97}, {"from_charge": "−1", "to_charge": "−2", "above_valence_edge_in_hse06_ev": 4.85, "below_conduction_edge_in_hse06_ev": 1.32}, {"from_charge": "−2", "to_charge": "−1", "above_valence_edge_in_hse06_ev": 2.37, "below_conduction_edge_in_hse06_ev": 3.8}], "u_by_charge_in_hse06_ev": {"+1": 0.48, "0": 0.28, "−1": 0.36}, "states_in_hse06": [{"charge": "+2", "unpaired_electrons": 0, "carriers": "on or beside the defect", "lowest_of_the_charges_tried_at_fermi_levels": "below 2.48 eV", "formation_energy_in_r2scan_ev": 4.4, "correction_included_in_hse06_ev": 0.49, "bonds_of_the_added_C": "O at 1.24, Si at 1.89, Si at 1.94, La at 3.14 Å", "new_bonds_between_anions": ["O25–C110 at 1.24 Å"], "other_minima": [{"uncorrected_energy_over_this_in_hse06_ev": 0.37, "unpaired_electrons": 0}], "unpaired_electrons_tried_in_either_method": [0, 2], "starts": {"HSE06": 2, "r²SCAN": 14}, "largest_force_ev_per_angstrom": 0.026, "relaxed_positions_of_atoms_that_moved_over_0.15_angstrom": {"La1": [3.16, 7.42, 1.6], "La2": [6.38, 0.47, 3.83], "La4": [6.52, 5.76, 11.74], "La5": [8.93, 8.58, 9.08], "La6": [3.69, 3.62, 7.24], "La7": [3.04, 3.13, 10.79], "La8": [8.18, 5.13, 3.45], "La9": [9.77, 1.25, 6.39], "La10": [5.6, 7.14, 6.34], "La11": [9.14, 8.87, 0.81], "La13": [2.02, 1.56, 4.43], "La19": [9.6, 4.2, 9.58], "O21": [4.0, 5.65, 2.73], "O22": [4.44, 2.09, 8.89], "O23": [2.97, 4.03, 4.65], "O24": [10.09, 10.27, 3.67], "O25": [8.43, 3.23, 7.21], "O26": [1.15, 4.81, 11.97], "O27": [11.08, 5.78, 10.25], "O31": [3.6, 4.92, 9.32], "O32": [5.6, 10.97, 6.28], "O33": [7.86, 0.17, 7.95], "O34": [0.38, 3.63, 2.54], "O35": [10.7, 2.59, 8.16], "O37": [7.52, 9.39, 2.54], "O38": [1.16, 7.43, 6.49], "O39": [7.57, 6.83, 2.05], "O40": [8.57, 6.24, 8.29], "O44": [10.5, 7.91, 2.52], "O45": [1.34, 2.31, 9.33], "O46": [5.45, 8.15, 1.35], "O49": [10.36, 10.82, 7.43], "O50": [1.3, 3.94, 7.15], "O51": [1.43, 11.32, 3.13], "O52": [1.47, 2.09, 0.59], "O53": [10.92, 5.74, 1.14], "O56": [3.74, 11.48, 4.21], "O57": [7.98, 4.16, 11.08], "O59": [6.47, 2.27, 5.26], "O60": [6.22, 1.54, 1.63], "O61": [10.55, 5.9, 6.66], "O63": [10.18, -0.26, 1.03], "O64": [1.05, 6.89, 3.21], "O65": [4.98, 3.59, 0.27], "O68": [11.0, 1.15, 3.23], "O71": [5.68, 4.69, 4.49], "O72": [1.27, 10.84, 8.48], "O73": [6.83, 4.02, 1.91], "O74": [4.2, 6.84, 11.05], "O76": [10.59, 8.3, 5.69], "O81": [3.3, 1.6, 6.18], "O83": [4.47, 3.01, 2.86], "O85": [5.87, 4.55, 6.97], "O86": [11.05, 3.03, 4.89], "O88": [10.47, 5.54, 3.75], "O89": [1.2, 7.45, 11.82], "Si90": [8.89, 5.88, 6.78], "Si91": [5.57, 3.0, 1.64], "Si92": [0.5, 3.32, 0.92], "Si98": [6.44, 3.79, 5.67], "Si100": [11.24, 7.41, 6.84], "Si104": [0.23, 6.17, 11.7], "Si105": [11.17, 6.44, 2.6], "Si106": [2.93, 10.72, 3.04], "Si109": [10.75, 2.77, 3.32], "C110": [8.18, 4.16, 6.44]}}, {"charge": "+1", "unpaired_electrons": 1, "carriers": "on or beside the defect", "lowest_of_the_charges_tried_at_fermi_levels": "above 2.48 eV and below 2.96 eV", "formation_energy_in_r2scan_ev": 6.13, "correction_included_in_hse06_ev": 0.13, "bonds_of_the_added_C": "O at 1.34, Si at 1.84, Si at 1.88, La at 2.86 Å", "new_bonds_between_anions": ["O25–C110 at 1.34 Å"], "atoms_with_most_spin": [{"atom": "C110", "spin": 0.59}, {"atom": "O25", "spin": 0.21, "from_the_added_atom_angstrom": 1.3, "bonds": "C at 1.34, La at 2.36, La at 2.66 Å"}], "unpaired_electrons_tried_in_either_method": [1, 3], "starts": {"HSE06": 1, "r²SCAN": 17}, "largest_force_ev_per_angstrom": 0.034, "relaxed_positions_of_atoms_that_moved_over_0.15_angstrom": {"La1": [3.18, 7.38, 1.6], "La2": [6.34, 0.65, 3.93], "La4": [6.55, 5.76, 11.8], "La6": [3.74, 3.58, 7.23], "La7": [3.1, 3.14, 10.78], "La8": [8.27, 5.08, 3.51], "La9": [9.75, 1.37, 6.45], "La11": [9.17, 8.86, 0.81], "La12": [8.47, 9.04, 4.78], "La13": [1.93, 1.55, 4.51], "La15": [0.99, 5.24, 5.15], "La17": [8.42, 2.05, 0.72], "La19": [9.51, 4.2, 9.47], "O21": [4.05, 5.61, 2.74], "O22": [4.52, 2.09, 8.91], "O23": [3.05, 4.0, 4.68], "O24": [10.07, 10.21, 3.57], "O25": [8.53, 3.26, 7.18], "O26": [1.18, 4.75, 11.86], "O27": [11.05, 5.74, 10.21], "O31": [3.63, 4.93, 9.3], "O32": [5.6, 11.0, 6.3], "O33": [7.83, 0.21, 7.99], "O34": [0.47, 3.56, 2.47], "O35": [10.79, 2.53, 8.32], "O37": [7.55, 9.35, 2.51], "O39": [7.58, 6.79, 2.1], "O44": [10.63, 7.87, 2.41], "O45": [1.49, 2.25, 9.29], "O49": [10.33, 10.85, 7.5], "O50": [1.32, 3.92, 7.16], "O51": [1.44, 11.33, 3.18], "O52": [1.5, 2.03, 0.51], "O53": [10.99, 5.64, 1.12], "O56": [3.78, 11.46, 4.22], "O57": [7.98, 4.15, 11.07], "O59": [6.3, 2.35, 5.48], "O60": [6.24, 1.52, 1.61], "O63": [10.14, -0.23, 0.99], "O64": [1.14, 6.85, 3.16], "O65": [4.99, 3.62, 0.34], "O68": [11.03, 1.09, 3.19], "O69": [9.43, 3.18, 2.74], "O70": [10.68, 2.83, 11.76], "O71": [5.76, 4.76, 4.54], "O72": [1.25, 10.83, 8.48], "O73": [6.91, 3.98, 1.93], "O74": [4.21, 6.83, 11.05], "O81": [3.26, 1.55, 6.22], "O83": [4.61, 2.99, 2.95], "O85": [5.81, 4.68, 7.02], "O86": [11.28, 2.97, 4.82], "O88": [10.57, 5.54, 3.73], "O89": [1.23, 7.38, 11.77], "Si91": [5.63, 3.0, 1.66], "Si92": [0.54, 3.26, 0.84], "Si93": [0.25, 11.31, 7.32], "Si98": [6.5, 3.89, 5.8], "Si102": [0.69, 2.69, 7.99], "Si104": [0.24, 6.11, 11.63], "Si105": [11.26, 6.39, 2.55], "Si106": [2.95, 10.74, 3.05], "Si107": [4.3, 4.41, 3.73], "Si109": [10.85, 2.72, 3.29], "C110": [8.32, 4.17, 6.22]}}, {"charge": "0", "unpaired_electrons": 0, "carriers": "on or beside the defect", "lowest_of_the_charges_tried_at_fermi_levels": "above 2.96 eV and below 3.24 eV", "formation_energy_in_r2scan_ev": 8.24, "bonds_of_the_added_C": "O at 1.62, Si at 1.80, Si at 1.83, La at 2.78 Å", "new_bonds_between_anions": ["O25–C110 at 1.62 Å"], "other_minima": [{"uncorrected_energy_over_this_in_hse06_ev": 0.08, "unpaired_electrons": 0}, {"uncorrected_energy_over_this_in_hse06_ev": 0.73, "unpaired_electrons": 2}], "unpaired_electrons_tried_in_either_method": [0, 2], "starts": {"HSE06": 3, "r²SCAN": 17}, "largest_force_ev_per_angstrom": 0.02, "relaxed_positions_of_atoms_that_moved_over_0.15_angstrom": {"La6": [3.87, 3.62, 6.99], "La8": [8.01, 4.92, 3.72], "La9": [9.7, 1.52, 6.48], "O21": [3.81, 5.53, 2.56], "O22": [4.45, 2.06, 8.79], "O24": [10.11, 10.36, 3.71], "O25": [8.25, 3.15, 7.56], "O26": [0.98, 4.9, 11.8], "O27": [10.84, 6.01, 10.31], "O32": [5.66, 11.01, 6.34], "O33": [7.87, 0.22, 7.97], "O35": [10.77, 2.82, 8.16], "O41": [8.04, 11.28, 5.66], "O44": [10.38, 7.92, 2.72], "O53": [10.84, 5.9, 1.18], "O56": [3.95, 11.31, 4.2], "O59": [6.37, 2.4, 5.7], "O66": [7.47, 9.21, 7.19], "O81": [3.32, 1.57, 6.06], "O84": [7.54, 10.28, 10.28], "O85": [6.01, 4.65, 7.25], "O89": [1.14, 7.52, 11.82], "Si98": [6.98, 3.6, 6.54], "Si104": [0.09, 6.3, 11.7], "C110": [8.7, 4.01, 6.25]}}, {"charge": "−1", "unpaired_electrons": 1, "carriers": "on or beside the defect", "lowest_of_the_charges_tried_at_fermi_levels": "above 3.24 eV and below 3.59 eV", "formation_energy_in_r2scan_ev": 10.56, "correction_included_in_hse06_ev": 0.12, "bonds_of_the_added_C": "Si at 1.79, Si at 1.82, La at 2.56, La at 2.75 Å", "atoms_with_most_spin": [{"atom": "C110", "spin": 0.69}, {"atom": "O25", "spin": 0.12, "from_the_added_atom_angstrom": 2.5, "bonds": "Si at 1.63, La at 2.46, La at 2.48 Å"}], "unpaired_electrons_tried_in_either_method": [1], "starts": {"HSE06": 1, "r²SCAN": 14}, "largest_force_ev_per_angstrom": 0.035, "relaxed_positions_of_atoms_that_moved_over_0.15_angstrom": {"O32": [5.69, 10.98, 6.39], "O35": [10.79, 2.88, 8.15], "O59": [6.65, 2.4, 5.69], "O85": [6.14, 4.61, 7.18], "O86": [11.37, 2.86, 4.64], "Si98": [7.24, 3.5, 6.75], "C110": [8.82, 4.08, 6.05]}}, {"charge": "−2", "unpaired_electrons": 0, "lowest_of_the_charges_tried_at_fermi_levels": "above 3.59 eV", "formation_energy_in_r2scan_ev": 13.48, "correction_included_in_hse06_ev": 0.48, "bonds_of_the_added_C": "Si at 1.73, Si at 1.78, La at 2.60, La at 2.61, La at 3.01 Å", "unpaired_electrons_tried_in_either_method": [0], "starts": {"HSE06": 1, "r²SCAN": 8}, "largest_force_ev_per_angstrom": 0.027, "relaxed_positions_of_atoms_that_moved_over_0.15_angstrom": {"La5": [9.1, 8.86, 8.8], "La8": [7.97, 4.8, 3.87], "La9": [9.51, 1.72, 6.59], "La13": [1.73, 1.66, 4.56], "La19": [9.18, 4.39, 9.25], "O25": [7.74, 2.59, 7.99], "O26": [0.94, 4.88, 11.81], "O27": [10.77, 5.84, 10.23], "O35": [10.73, 2.82, 8.27], "O40": [8.73, 6.56, 8.05], "O41": [8.04, 11.29, 5.65], "O44": [10.35, 7.95, 2.69], "O49": [10.38, 10.77, 7.71], "O50": [1.41, 3.89, 7.17], "O53": [10.78, 5.94, 1.11], "O58": [0.48, 1.48, 6.96], "O59": [6.86, 2.58, 5.44], "O66": [7.3, 9.18, 7.02], "O70": [10.6, 2.74, 11.86], "O81": [3.36, 1.62, 6.0], "O85": [6.09, 4.59, 7.19], "O89": [1.08, 7.46, 11.7], "Si104": [0.01, 6.24, 11.61], "C110": [8.84, 4.22, 6.26]}}]}